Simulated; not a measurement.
{"compound": "GeF4", "formula": "F4Ge", "g_per_mol": 148.6, "smiles": "[F][Ge]([F])([F])[F]", "crystal": "The start is a measured structure (Koehler et al., 1988, Journal of the Less-Common Metals 137 333; COD 1530188). As it's used here, it's in I-43m and is made of molecules, with 1 F4Ge in a primitive cell.", "method": "Plane-wave PAW DFT in VASP 6.6.1, at 520 eV, without spin–orbit coupling. rev-vdW-DF2 relaxed the crystal, with its cell and in its starting symmetry unless a mode at Γ proved clearly unstable, and the free molecule. r²SCAN-D4, r²SCAN+rVV10 and, in all but the dearest crystals, PBE0-D4 are single points on those structures. The compound is taken to stay this crystal and to evaporate whole: melting, other crystal forms, the loss of a ligand and decomposition weren't calculated, so a value doesn't show that it can be sublimed. Each molecule is in a cube that keeps it over 9 Å from its images, with a dipole correction. The crystal's k-mesh is 3×3×3 for its energies, in a primitive cell of 4.7×4.7×4.7 Å. PBE0's exact exchange is cut off at 7 Å in both phases. No larger or smaller molecule was tried in the vapour. Every method shares rev-vdW-DF2's harmonic vibrations. The crystal has no thermal expansion or disorder, which overstates the entropy of sublimation and the pressure. The gas is ideal, with one conformer and any mirror image. Above its melting point the real pressure is the liquid's, which is lower. The vibrations come from finite differences, of 0.015 Å in the gas and 0.015 Å in the crystal, in a cell of 80 atoms at one k-point, with Phonopy and no dipole–dipole correction. Imaginary modes count as real, and none as under 8 cm⁻¹.", "known_errors": ["In a check against measurements, rev-vdW-DF2 met our marks for enthalpies and temperatures, but missed our mark for changes between like compounds. They're mostly halides, carbonyls, cyclopentadienyls and β-diketonates, with no amide or alkoxide. Some vibrations, single points and gases' shapes were redone after its first scores.", "On 69 measured crystals the enthalpy's mean error was 13% in rev-vdW-DF2, 13% in r²SCAN-D4, 19% in r²SCAN+rVV10 and 11% in PBE0-D4, with biases of +8%, +3%, +17% and +3%. Part of that is the measurements', as two of one compound differ by 13% on average, in the 39 that have several. In rev-vdW-DF2 the change between 92 like pairs was off by 14 kJ/mol (81% of its mean size), with the right sign in 40 of the 53 changes of 10 kJ/mol or more.", "On 29, the kelvins at which a measured pressure is reached were off by 8%, 12%, 8% and 12%, in that order of methods, and the pressures by a mean 1.0, 1.6, 1.0 and 1.7 powers of ten. For the 16 metal-organics, hypothetical packings included, log10 of the calculated pressure over the measured one averaged +1.2, +1.9, +0.1 and +2.4, and 9 M(acac)3's entropies of sublimation were 12 to 20% too high, which r²SCAN+rVV10's high enthalpies offset.", "Hypothetical packings were off by 24% in 25 enthalpies and 15% in 6 temperatures, in rev-vdW-DF2. The worst temperature, ZrBr4's, was off by -44%.", "A second DFT program, our DFT code, repeated 44 early crystals' static energies on the same structures. It differed by a mean 1.5% in r²SCAN+rVV10, but was always lower in rev-vdW-DF2: by 4 to 7% for compounds with carbon, and by up to 18% for halides.", "In small crystals, 680 eV (six tested) or finer grids (five) moved the static energies by 0.6% at most. Another 3 Å on the least vacuum and the mesh's least repeat (eleven) moved them by up to 0.3%, or 2% in SbI3. A larger cell for the vibrations moved six crystals' entropies by up to 1.6%, and their lowest optical modes by up to 7%, but in 39 whose first cell had forces of over 0.04 eV/Å it moved the entropy by up to 6%, and in 17 of those a low mode by 10 to 58%. ", "For a random 30 early molecules of over 35 atoms, a longer search of the gas's shapes, from another seed, gained at most 0.6 kJ/mol (0.3% of the static energy). "], "spin": {"net_unpaired_electrons": "0", "about": "No other spin of the crystal's own molecule was calculated."}, "sublimation": [{"change": "GeF4, crystal → GeF4, gas", "static_energy_kJ_per_mol": {"rev-vdW-DF2": 35.8, "r²SCAN-D4": 49.4, "r²SCAN+rVV10": 53.7, "PBE0-D4": 46.1, "range": "17.9 kJ/mol, 39% of their mean size"}, "enthalpy_at_298_K_kJ_per_mol": {"rev-vdW-DF2": 30.8, "r²SCAN-D4": 44.5, "r²SCAN+rVV10": 48.8, "PBE0-D4": 41.1, "range": "18.0 kJ/mol, 44% of their mean size"}, "entropy_at_298_K_and_1_bar_J_per_mol_K": 147, "zero_point_change_kJ_per_mol": -2.0}], "vapour_pressure_over_the_crystal": {"°C": [-175, -125, -75, 25], "log10_Pa": {"rev-vdW-DF2": [-4.5, 1.5, 4.5, 7.3], "r²SCAN-D4": [-11.8, -3.3, 0.9, 4.9], "r²SCAN+rVV10": [-14.1, -4.8, -0.3, 4.1], "PBE0-D4": [-10.0, -2.1, 1.8, 5.5], "range": [9.6, 6.3, 4.8, 3.2]}, "K_at_which_it_is_133_Pa_(1_Torr)": {"rev-vdW-DF2": 156, "r²SCAN-D4": 221, "r²SCAN+rVV10": 242, "PBE0-D4": 205, "range": "86 K, 42% of their mean size"}}, "parts_of_the_first_static_energy_kJ_per_mol": {"parting_the_rigid_molecules_in_rev-vdW-DF2": 35.8, "their_relaxing_in_the_gas_in_rev-vdW-DF2": 0.0, "the_D4_term_of_r²SCAN-D4": 16.1, "the_D4_term_of_PBE0-D4": 32.2}, "in_rev-vdW-DF2": {"mean_bonds_Å": {"measured": {"Ge–F": 1.661}, "relaxed_crystal": {"Ge–F": 1.715}, "gas": {"Ge–F": 1.713}}, "crystal": {"density_g_per_cm3": 2.993, "short_contacts_between_molecules_Å": {"Ge···F": 3.03, "F···F": 2.95}, "lowest_optical_modes_at_Γ_cm-1": "113 113 113 174 174 228 228 228 665 713 713 713", "space_group": "I-43m", "hall_symbol": "I -4 2 3", "cell_Å_and_degrees": [5.484, 5.484, 5.484, 90.0, 90.0, 90.0], "fractional_sites": "Ge 0.0000 0.0000 0.0000; F 0.1805 0.1805 0.1805"}, "gas": {"GeF4": {"search": "The learned potential OrbMol-v2 relaxed 8 shaken starts, with any groups turned, and no other isomer tried. DFT relaxed the shape that it has in the crystal's start, and the potential's lowest. They ended within 0.3 kJ/mol.", "dipole_D": 0.0, "symmetry_within_0.3_Å": {"symmetry_number": 12}, "lowest_modes_cm-1": "184 184 248 248 248 670 738 738 738", "structure_Å": "Ge 0.000 0.000 0.000; F 0.786 1.103 1.049; F -0.920 -1.111 0.924; F 1.172 -0.851 -0.915; F -1.037 0.859 -1.058"}}}, "run_times": ["r²SCAN single point on a molecule, to choose its spin, in VASP (5 atoms): 58 s on 16 vCPUs (AMD EPYC).", "rev-vdW-DF2 relaxation of a crystal and its cell in VASP (5 atoms): 22 s on 16 vCPUs (AMD EPYC).", "rev-vdW-DF2 force constants of a crystal by finite differences in VASP (80 atoms): 351 s on 16 vCPUs (Intel Xeon).", "phonons and free energies from the force constants, in Phonopy (5 atoms): 3 s on 4 vCPUs (AMD EPYC).", "single points on a crystal, up to r²SCAN+rVV10, in VASP (5 atoms): 39 s on 16 vCPUs (AMD EPYC).", "single points on a crystal, up to PBE0, in VASP (5 atoms): 128 s on 16 vCPUs (AMD EPYC).", "rev-vdW-DF2 single point on a molecule in its crystal's shape, in VASP (5 atoms): 51 s on 16 vCPUs (Intel Xeon).", "a search of a molecule's shapes, with the learned potential OrbMol-v2 (5 atoms): 9 s on 8 vCPUs (AMD EPYC).", "rev-vdW-DF2 relaxation of a molecule in VASP, 2 runs (5 atoms): 157 to 164 s each on 16 vCPUs (AMD EPYC).", "rev-vdW-DF2 force constants of a molecule by finite differences in VASP (5 atoms): 327 s on 16 vCPUs (AMD EPYC).", "single points on a molecule, up to r²SCAN+rVV10, in VASP (5 atoms): 133 s on 16 vCPUs (Intel Xeon).", "single points on a molecule, up to PBE0, in VASP (5 atoms): 74 s on 16 vCPUs (AMD EPYC)."]}